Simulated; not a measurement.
{"reaction": "Zn(allyl)Me → ZnMe + allyl", "what": "Loss of allyl from (allyl)(methyl)zinc as a radical, in the gas", "ligands": {"allyl": "allyl", "Me": "methyl"}, "about": "Each species is calculated as one uncharged molecule in vacuum, in its lowest form found, whatever its form in a real solid, liquid or vapour. Molecules are chosen to fill series, and some have never been made.", "series": ["Loss of X from ZnMeX as a radical, in the gas", "Loss of allyl from Zn(allyl)Z as a radical, in the gas"], "method": {"program": "The DFT code, in Gaussian basis sets, with all electrons and scalar relativity (X2C).", "structures": "Shapes, conformers and spins were searched with the learned potential OrbMol-v2. The lowest few of each spin were then relaxed in PBE0-D3(BJ), which also gave the harmonic vibrations. That used x2c-TZVPPall on C and H, and the energies' basis on other atoms.", "energies": "Single points on those structures, each with a search for lower electronic states, in x2c-TZVPPall (quadruple zeta from K on) with added diffuse functions, and with no counterpoise correction. Open shells are unrestricted, and so is a singlet where that lowers it. Each species has the spin that is lowest in ωB97M-V, which is the main method. ωB97M(2) is a double hybrid.", "CCSD(T)": "On restricted Hartree–Fock orbitals, in x2c-TZVPPall, plus MP2's change on going to x2c-QZVPPall with added diffuse functions. Hf to Hg instead have cc-pwCVTZ-PP and cc-pwCVQZ-PP, with core potentials. The valence is correlated, with any shells just under it, and the rest is frozen. It isn't extrapolated to a complete basis. Where CCSD(T)'s reference wasn't Hartree–Fock's lowest determinant, both runs of MP2 kept that reference, by maximum overlap. ", "thermal_terms": "An ideal gas at 1 bar, of rigid rotors with PBE0-D3(BJ)'s unscaled harmonic vibrations. The entropy of modes under about 100 cm⁻¹ is damped by Grimme's formula. Only one conformer counts, so entropies and free energies of floppy molecules are rough. All the methods share these terms, and the spin–orbit shift.", "charges_and_bond_orders": "Intrinsic charges and spin populations come from the DFT code's own form of intrinsic atomic orbitals, and bond orders are Wiberg–Mayer indices in similar orbitals.", "spin_orbit_coupling": "Only degenerate radicals' first-order lowering is counted, from their PBE0 orbitals, or for a free atom from the DFT code's built-in PBE atom."}, "check_against_measurements": "This reaction counts as unchecked, as the check had too few cases like it. On 36 measured main-group bond enthalpies (nearly all to H, halogens or alkyls, and none of them to Ga or In), ωB97M-V is off by a mean of 10 kJ/mol (3.1%), and passes the marks that were set beforehand.", "check_of_the_search": "Of 139 random reactions that were searched again, with 2.5 times the effort and other random starts, 0 of 263 species and 2 of 32 saddles came out over 4 kJ/mol lower. The largest fall in a barrier was 41 kJ/mol (13%). The reaction enthalpies moved by a mean of 0.1 kJ/mol (0.04%). That leaves out 1 whose repeat hadn't ended.", "doubts": ["Some of these results are doubtful; see the notes after them."], "products_less_reactants": {"enthalpy_at_298_K_kJ_per_mol": {"ωB97M-V": 239.3, "PBE0-D3(BJ)": 225.5, "r²SCAN-D4": 214.3, "ωB97M(2)": 247.4, "CCSD(T)": 254.7}, "agreement": "The 5 values agree on its sign. They span 40 kJ/mol, or 17% of ωB97M-V's.", "its_parts_kJ_per_mol": {"ωB97M-V electronic energy": 249.8, "spin–orbit shift": 0.0, "PBE0-D3(BJ) zero-point energy": -11.4, "heating to 298 K": 0.8}, "PBE0-D3(BJ)_entropy_at_298_K_J_per_mol_K": 140, "ωB97M-V_Gibbs_energy_at_1_bar_kJ_per_mol": {"298 K": 198, "500 K": 167, "700 K": 137}, "D3(BJ)_dispersion's_part_of_PBE0's_value_kJ_per_mol": 6.2}, "the_broken_bond_in_PBE0-D3(BJ)": {"ligand": "allyl", "binds": "by 1 of its 3 possible donor atoms", "distances_Å": {"Zn–C": [1.949, 2.809, 3.7]}, "sum_of_those_bonds'_orders": 0.54, "relaxed_force_constant_N_per_m": 208, "ligand's_intrinsic_charge_e": -0.61, "ligand's_Bader_charge_e": -0.43, "electronic_energy_to_part_the_unrelaxed_fragments_kJ_per_mol": 299, "their_relaxation_afterwards_kJ_per_mol": {"the rest": -3, "the ligand": -60}}, "ceilings_on_the_rate": {"method": "A rough ceiling, as no path was searched: the equilibrium constant, times the rate at which the two products would rejoin if every collision of hard spheres 5 Å across did so, and at most kT/h. A barrier to rejoining, a change of spin or the need to line up makes the real rate lower, perhaps by powers of ten. It's the forward rate alone, in the high-pressure limit, so a small molecule at a reactor's pressure can be far slower, and a surface far faster. The rates aren't checked against measurements, and an error of 10 kJ/mol changes one 8-fold at 300 °C. The methods share their entropies, whose error can be tenfold too, and isn't in the spread.", "200 °C": {"log10_of_the_rate_per_s": {"ωB97M-V": -9.0, "PBE0-D3(BJ)": -7.5, "r²SCAN-D4": -6.3, "ωB97M(2)": -9.9, "CCSD(T)": -10.7}, "spread_across_methods_in_powers_of_ten": 4.5, "in_ωB97M-V": {"set_by": "the products' parting", "ΔH_kJ_per_mol": 238, "log10_of_the_prefactor_of_exp(−ΔH/RT)_per_s": 17.3}}, "300 °C": {"log10_of_the_rate_per_s": {"ωB97M-V": -4.4, "PBE0-D3(BJ)": -3.1, "r²SCAN-D4": -2.1, "ωB97M(2)": -5.1, "CCSD(T)": -5.8}, "spread_across_methods_in_powers_of_ten": 3.7, "in_ωB97M-V": {"set_by": "the products' parting", "ΔH_kJ_per_mol": 237, "log10_of_the_prefactor_of_exp(−ΔH/RT)_per_s": 17.2}}, "400 °C": {"log10_of_the_rate_per_s": {"ωB97M-V": -1.1, "PBE0-D3(BJ)": -0.1, "r²SCAN-D4": 0.8, "ωB97M(2)": -1.8, "CCSD(T)": -2.3}, "spread_across_methods_in_powers_of_ten": 3.1, "in_ωB97M-V": {"set_by": "the products' parting", "ΔH_kJ_per_mol": 236, "log10_of_the_prefactor_of_exp(−ΔH/RT)_per_s": 17.2}}}, "species": [{"species": "Zn(allyl)Me", "name": "(allyl)(methyl)zinc", "formula": "C4H8Zn", "spin": "singlet", "starts_relaxed": {"by the learned potential": 32, "by DFT, until clearly higher": 2}, "in_PBE0-D3(BJ)": {"bonds_to_the_centre": [{"ligand": "allyl", "count": 1, "binds": "by 1 of its 3 possible donor atoms", "distances_Å": {"Zn–C": [1.949, 2.809, 3.7]}, "sum_of_those_bonds'_orders": 0.54, "relaxed_force_constant_N_per_m": 208, "ligand's_intrinsic_charge_e": -0.61}, {"ligand": "Me", "count": 1, "distances_Å": {"Zn–C": 1.926}, "bond_order": 0.57, "relaxed_force_constant_N_per_m": 229, "ligand's_intrinsic_charge_e": -0.57}], "angles_degrees": {"C–Zn–allyl": [178]}, "centre's_charge_e": {"intrinsic": 1.18, "Bader": 0.82}, "dipole_moment_D": 0.99, "highest_filled_level_eV": -6.27, "orbital_gap_eV": 5.86, "zero_point_energy_kJ_per_mol": 274.8, "entropy_at_298_K_J_per_mol_K": 372, "strongest_harmonic_infrared_bands_[cm⁻¹,km/mol]": [[593, 53], [904, 49], [1086, 37], [1695, 59], [3129, 45]], "atoms_Å": "Zn 0.000 0.000 0.000; C -1.603 -1.104 -0.105; C -1.211 -2.509 -0.358; C -1.224 -3.137 -1.533; H -2.155 -1.005 0.833; H -2.232 -0.714 -0.910; H -0.850 -3.064 0.506; H -1.573 -2.646 -2.435; H -0.890 -4.163 -1.627; C 1.608 1.057 0.072; H 2.118 1.064 -0.894; H 2.303 0.658 0.815; H 1.386 2.092 0.343"}}, {"species": "ZnMe", "name": "methylzinc", "formula": "CH3Zn", "spin": "doublet", "⟨S²⟩_in_ωB97M-V": 0.756, "starts_relaxed": {"by the learned potential": 16, "by DFT, until clearly higher": 3}, "in_PBE0-D3(BJ)": {"bonds_to_the_centre": [{"ligand": "Me", "count": 1, "distances_Å": {"Zn–C": 2.005}, "bond_order": 0.64, "relaxed_force_constant_N_per_m": 138, "ligand's_intrinsic_charge_e": -0.57}], "centre's_charge_e": {"intrinsic": 0.57, "Bader": 0.32}, "centre's_intrinsic_spin_population": 0.57, "dipole_moment_D": 0.25, "highest_filled_level_eV": -5.12, "orbital_gap_eV": 2.98, "zero_point_energy_kJ_per_mol": 89.6, "entropy_at_298_K_J_per_mol_K": 254, "strongest_harmonic_infrared_bands_[cm⁻¹,km/mol]": [[452, 9], [1099, 5], [1432, 8], [3048, 14], [3156, 14]], "atoms_Å": "Zn 0.000 0.000 0.000; C -0.576 1.167 -1.526; H -1.552 1.592 -1.293; H -0.636 0.559 -2.429; H 0.159 1.962 -1.656"}}, {"species": "allyl", "name": "allyl radical", "formula": "C3H5", "smiles": "[CH2]C=C", "spin": "doublet", "⟨S²⟩_in_ωB97M-V": 0.783}], "notes_on_the_results": {"doubts": ["The DFT code warned of allyl in CCSD(T) (reference not lowest), so that method's value is less sure."]}, "run_times": ["search over shapes, conformers and spins, with the learned potential OrbMol-v2, 3 runs (5 to 13 atoms): 18 to 46 s each on 4 vCPUs (AMD EPYC, Intel Xeon).", "PBE0-D3(BJ) relaxations and vibrations, in the DFT code, 3 runs (5 to 13 atoms): 36 to 221 s each on 4 vCPUs (AMD EPYC).", "single points in four functionals, with PBE0's charges and bond orders, in the DFT code, 3 runs (5 to 13 atoms): 14 to 137 s each on 4 vCPUs (AMD EPYC).", "CCSD(T) in a triple-zeta basis, and MP2 in a quadruple-zeta one, in the DFT code (13 atoms): 80 s on 16 vCPUs (AMD EPYC).", "CCSD(T) in a triple-zeta basis, and MP2 in a quadruple-zeta one, in the DFT code (5 atoms): 20 s on 4 vCPUs (AMD EPYC).", "CCSD(T) in a triple-zeta basis, and MP2 in a quadruple-zeta one, in the DFT code, 2 runs (8 atoms): 27 to 34 s each on 8 vCPUs (AMD EPYC).", "PBE0-D3(BJ) single points of the two unrelaxed fragments, in the DFT code (5 atoms): 8 s on 4 vCPUs (AMD EPYC)."]}